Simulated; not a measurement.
{"formula": "K2LiVCl6", "space_group": "Fm-3m", "property": "effective masses", "method": {"name": "r²SCAN+U without spin–orbit coupling or phonons, as the bare bands' conductivity masses, averaged over each edge's carriers at 300 K", "program": "The DFT code and BoltzTraP2 26.3.1"}, "notes": ["The distance to the next band is the least at one k-point, among the states within 0.1 eV of the edge.", "The masses are averaged over magnetic domains.", "The moments are held in their order, which a real crystal may have lost at 300 K. Another order, even of nearly the same energy, can halve or double a heavy mass.", "These masses can depend strongly on the U, and with the same U two codes differed by a quarter in one of our tests. Real carriers in such a crystal may hop as small polarons, which are left out.", "The remaining notes are on the crystal's structure and ground state.", "In our tests on five chlorides and bromides, the gap in r²SCAN with a U was up to 1.5 eV too narrow.", "r²SCAN+U can choose the wrong magnetic order, or give one to a crystal that really has none."], "caution": "Some of these results are doubtful; see the notes after them.", "values": {"electron_mass_mₑ": 12, "electron_density_of_states_mass_mₑ": 6.5, "effective_density_of_conduction_states_at_300_K_per_cm3": 4.2e+20, "distance_to_the_next_conduction_band_of_its_spin_eV": 1.19, "hole_mass_mₑ": 8.7, "hole_density_of_states_mass_mₑ": 10, "effective_density_of_valence_states_at_300_K_per_cm3": 8.5e+20, "distance_to_the_next_valence_band_of_its_spin_eV": 0.01}, "structure": {"cell": {"a": 9.841}, "sites": [["K", "8c", 0.25, 0.25, 0.25], ["Li", "4a", 0, 0, 0], ["V", "4b", 0.5, 0.5, 0.5], ["Cl", "24e", 0.2573, 0, 0]], "relaxed_in": "r²SCAN+U (U = 1 eV on V)", "starting_structure": "a calculated one from the Alexandria database"}, "ground_state": {"method": "r²SCAN+U", "program": "dft", "energy_above_hull_meV_per_atom": 11, "magnetic_order": "antiferromagnetic", "kind_of_order_is_decided_in_this_method": false}, "notes_on_the_results": {"notes": ["The gap of these bands, 1.53 eV, is well under HSE06's, 2.91, but HSE06 can overstate the gaps of such compounds, so either may be the nearer.", "The magnetic cell is twice as large as the crystal's primitive cell. That folds the bands, so the next band can be the same one, brought from another wavevector.", "The remaining notes are on the crystal's structure and ground state.", "The crystal lies 11 meV per atom above another structure of this formula, one built by analogy with a form of Rb₂LiVCl₆, in space group C2/m.", "The magnetic order is undecided, since the lowest states are too close to rank with confidence.", "The gap depends on the order: in r²SCAN+U and on the same k-points, another state, with a net moment of 2.0 μB per formula unit, has a gap that is 0.18 eV narrower."], "on_the_method": {"known_error": "We have no test on magnets or on bands as narrow as its electrons' and holes', whose masses depend strongly on the functional and the U, and whose real carriers often hop as small polarons."}}, "run_times": {"this_property": ["r²SCAN+U single point with band energies, 5 runs (20 atoms, 108 k-points, spin-polarised): from 32 s (bands at 34 k-points) to 98 s (bands at 320 k-points) on 16 vCPUs, summing to 5.2 min.", "BoltzTraP2, band interpolation and Boltzmann transport (20 atoms, 6 bands, 324 irreducible k-points): 4 s on 4 vCPUs (AMD EPYC).", "Together these used 83 vCPU-minutes."]}}